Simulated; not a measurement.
{"formula": "TaMo2O8", "space_group": "Cm", "property": "dielectric response", "method": {"name": "r²SCAN+U (U = 2.7 eV on Mo) finite displacements for the vibrations and the Born charges, by forces and Berry phases, and HSE06 perturbation theory for the electronic permittivity, at 0 K, in its magnetic order", "program": "dft", "known_error": "In our tests of this method on magnetic insulators in which HSE06 gave a value, most of them with a U, the electronic permittivity was typically 5% from the measured one (12 crystals, whose mean errors reached 10%), and the static one typically 7% (15, many measured at room temperature, whose mean errors reached 21%), but no tested crystal had a moment on a 4d or 5d metal."}, "notes": ["The indices and the reflectance, at normal incidence, hold well below the gap and above the vibrations, and the polarisability is by Clausius and Mossotti's relation. A single permittivity is a mean over directions, and the single index and the reflectance follow from the mean electronic permittivity. The principal indices are listed lowest first, and the birefringence is their spread.", "Tensors have x along a and y in the plane of a and b, and a Born tensor is that of the atom at its site's listed position, with a row for each direction of the field. An element's sites are numbered in the structure's order.", "The listed frequencies are harmonic, at Γ and transverse, with each degenerate set given once. Stability away from Γ wasn't calculated.", "The static permittivity is for a cell that keeps its shape, so it leaves out any part from a piezoelectric strain.", "The values leave out spin–orbit coupling.", "The remaining notes are on the crystal's structure and ground state.", "The gap in r²SCAN+U may be too narrow, but a U on Mo or W can also open a gap in a crystal that is really a metal.", "r²SCAN+U can choose the wrong magnetic order, or give one to a crystal that really has none.", "A U can give moments to a compound with one d electron that really has none, as it does the metal SrVO₃, and VO₂, whose ions really pair."], "caution": "Some of these results are doubtful; see the notes after them.", "values": {"static_permittivity": 13.2, "electronic_permittivity": 4.09, "ionic_permittivity": 9.07, "refractive_index": 2.02, "principal_refractive_indices": [1.896, 2.054, 2.109], "birefringence": 0.213, "reflectance_below_the_gap": 0.114, "electronic_polarisability_Å3_per_formula_unit": 21.4, "static_permittivity_tensor": [[14.1, 0, 2.35], [0, 16.2, 0], [2.35, 0, 9.24]], "electronic_permittivity_tensor": [[4.29, 0, 0.33], [0, 4.22, 0], [0.33, 0, 3.75]], "born_charges_e": [{"site": "Ta", "mean": 8.08, "tensor": [[8.72, 0, 0.41], [0, 9.33, 0], [-0.46, 0, 6.19]]}, {"site": "Mo1", "mean": 4.83, "tensor": [[4.8, 0, 0.67], [0, 4.83, 0], [0.43, 0, 4.87]]}, {"site": "Mo2", "mean": 5.4, "tensor": [[5.5, 0, 0.37], [0, 5.54, 0], [1.32, 0, 5.18]]}, {"site": "O1", "mean": -2.22, "tensor": [[-4.39, 0, -1.81], [0, -0.75, 0], [-1.36, 0, -1.53]]}, {"site": "O2", "mean": -1.86, "tensor": [[-1.5, 0, -1.15], [0, -0.52, 0], [-1.36, 0, -3.55]]}, {"site": "O3", "mean": -1.44, "tensor": [[-1.11, 0, 0.3], [0, -0.76, 0], [0.32, 0, -2.45]]}, {"site": "O4", "mean": -2.75, "tensor": [[-5.39, 0, -2.26], [0, -1.06, 0], [-1.7, 0, -1.81]]}, {"site": "O5", "mean": -2.78, "tensor": [[-1.91, -1.76, 1.0], [-1.75, -4.67, 2.17], [0.62, 1.49, -1.75]]}, {"site": "O6", "mean": -2.24, "tensor": [[-1.4, -1.27, 0.74], [-1.47, -3.63, 1.72], [0.79, 1.61, -1.69]]}], "infrared_active_frequencies_cm-1": [26, 82, 104, 125, 130, 170, 194, 195, 213, 216, 226, 271, 285, 314, 316, 330, 347, 353, 357, 374, 388, 420, 659, 718, 796, 803, 810, 910, 991, 1028], "permittivity_that_each_adds": [0.0, 0.15, 0.18, 0.34, 0.67, 0.35, 0.95, 0.35, 0.41, 0.64, 1.18, 0.58, 0.19, 0.13, 0.17, 0.02, 0.09, 0.01, 0.05, 0.0, 0.04, 0.02, 1.03, 0.79, 0.3, 0.19, 0.17, 0.05, 0.01, 0.0], "other_optical_frequencies_cm-1": [], "highest_polar_longitudinal_frequency_cm-1": 1030}, "structure": {"cell": {"a": 9.423, "b": 5.896, "c": 6.397, "beta": 96.24}, "sites": [["Ta", "2a", 0, 0, 0], ["Mo", "2a", 0.3617, 0, 0.3067], ["Mo", "2a", 0.6281, 0, 0.7107], ["O", "2a", 0.175, 0, 0.2404], ["O", "2a", 0.4055, 0, 0.5822], ["O", "2a", 0.6746, 0, 0.463], ["O", "2a", 0.8196, 0, 0.8572], ["O", "4b", 0.0837, 0.2287, 0.8494], ["O", "4b", 0.4309, 0.2476, 0.1986]], "relaxed_in": "r²SCAN+U (U = 2.7 eV on Mo)", "starting_structure": "a calculated one from the Alexandria database"}, "ground_state": {"method": "r²SCAN+U", "program": "dft", "energy_above_hull_meV_per_atom": 44, "magnetic_order": "antiferromagnetic"}, "notes_on_the_results": {"notes": ["Perturbation theory here doesn't take r²SCAN with spin, so the electronic permittivity is HSE06's, on the same structure. The field's k-mesh was a little too coarse. So HSE06's response is corrected by half of the change that PBEsol+U shows from that mesh to a converged one, since HSE06's electronic permittivity changed by about that share in our tests. Uncorrected, the mean electronic permittivity is 4.07.", "Of the 9.07 that the ions add to the mean permittivity, 1.18 comes from the vibration at 226 cm⁻¹ (kinetic energy 46% O, 32% Ta and 22% Mo), 1.03 from that at 659 cm⁻¹ (94% O) and 0.95 from that at 194 cm⁻¹ (78% O and 20% Ta). The lowest vibration that adds 0.1 or more is at 82 cm⁻¹ (63% O and 31% Mo), and adds 0.15. The polar vibrations' mean frequency, weighted by what each adds and taken over inverse squares, is 206 cm⁻¹.", "The lowest optical vibration's kinetic energy is 84% O and 16% Mo, and the highest one's 98% O.", "The lowest vibration at Γ, at 26 cm⁻¹, is too near zero to tell whether the crystal would distort.", "For comparison, the crystal was relaxed again and calculated wholly in PBEsol, with a U of 4.38 eV on Mo. Its volume there is 2.8% larger. That gives a mean electronic permittivity of 4.47 and a static one of 13.1, with the lowest vibration at 41 cm⁻¹. That relaxation, and any run in PBEsol with phonons or Berry phases, count in this record's times, but not in its values."]}, "run_times": {"this_property": ["r²SCAN+U finite-difference Γ-point phonons with their ground state (22 atoms, 48 k-points, spin-polarised): 29 min on 16 vCPUs (AMD EPYC).", "r²SCAN+U single point with Berry-phase polarisation, 41 runs (22 atoms, 75 k-points, spin-polarised): 76 s to 2.9 min each on 16 vCPUs (AMD EPYC), summing to 80 min.", "HSE06 single point (22 atoms, 18 k-points, spin-polarised): 3.6 min on 16 vCPUs (AMD EPYC).", "HSE06 DFPT permittivity and Born charges with their ground state (22 atoms, 18 k-points, spin-polarised): 23 min on 32 vCPUs (AMD EPYC).", "PBEsol+U single point, 6 runs (22 atoms, spin-polarised): from 9 s (18 k-points, light settings) to 20 s (24 k-points) on 4 vCPUs (AMD EPYC), summing to 83 s.", "PBEsol+U single point, 2 runs (22 atoms, 120 k-points, spin-polarised): 21 to 26 s each on 16 vCPUs (AMD EPYC).", "PBEsol+U search for the lowest filling of the orbitals, 3 runs (22 atoms, 8 k-points, spin-polarised, light settings): 6 to 41 s each on 4 vCPUs (AMD EPYC), summing to 55 s.", "PBEsol+U single point with band energies, 4 runs (22 atoms, 120 k-points, spin-polarised): from 23 s (bands at 29 k-points) to 48 s (bands at 85 k-points) on 16 vCPUs (AMD EPYC), summing to 2.3 min.", "PBEsol+U DFPT permittivity and Born charges with their ground state (22 atoms, 18 k-points, spin-polarised): 2.3 min on 16 vCPUs (AMD EPYC).", "PBEsol+U DFPT permittivity and Born charges with their ground state (22 atoms, 48 k-points, 360-point k-mesh for the field's response in a reduced basis, spin-polarised): 8.7 min on 32 vCPUs (AMD EPYC).", "PBEsol+U relaxation (22 atoms, 24 k-points, spin-polarised, 9 steps): 30 s on 16 vCPUs (AMD EPYC).", "PBEsol+U DFPT Γ-point phonons, permittivity and Born charges with their ground state (22 atoms, 48 k-points, 288-point k-mesh for the field's response in a reduced basis, spin-polarised): 52 min on 16 vCPUs (AMD EPYC).", "Together these used 63 vCPU-hours."]}}